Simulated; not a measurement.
{"formula": "TiVS4", "space_group": "C2/m", "property": "optical response and colour of a metal", "method": {"name": "r²SCAN+rVV10", "program": "dft", "known_error": "In our tests on 21 metals, its reflectance near 633 nm missed the measured one by 4 percentage points in the median, but by 19 to 28 in copper, TiN and AuAl₂, and in an earlier test by 38 in VN."}, "notes": ["The spectrum is that of independent particles, without local fields or spin–orbit coupling. The free electrons' damping isn't calculated, but taken as 0.1 eV. The transitions between bands are smeared by 0.1 eV, and their lifetimes, which would smooth peaks and dips, are left out.", "A reflectance is a flat surface's at normal incidence, and the colour is that of its mirror reflection in daylight. They and ε are means over polarisations. The film is free-standing and has that mean ε, and the sunlight is AM1.5G. The sphere is far smaller than the wavelength, and a value for a range is a mean over photon energy. The dip is the lowest clear local minimum from 390 to 750 nm, and its place is only rough.", "These are the figures of the magnetic order that is given, and can change much with that order. The plasma energy and colour can be far off if the moments are false. Local fields would change ε most for light polarised perpendicular to its layers.", "The lowest plasmon is taken as the first energy at which ε₁ rises through zero with an ε₂ under 2, or under 5 if that zero is sharp. The strongest peak of energy loss can lie far higher.", "The remaining notes are on the crystal's structure and ground state.", "Without a U, r²SCAN+rVV10 can turn an insulating sulfide or selenide with moments into a metal, as r²SCAN did GaV₄S₈ in our tests, though most such metals had no gap in HSE06 either.", "r²SCAN+rVV10 can give a metal moments that are too large, or that the real one lacks, and can choose the wrong order."], "caution": "The crystal's structure or ground state is in some doubt; see the notes after the results.", "structure": {"cell": {"a": 12.859, "b": 3.325, "c": 5.772, "beta": 116.45}, "sites": [["Ti", "2a", 0, 0, 0], ["V", "2d", 0, 0.5, 0.5], ["S", "4i", 0.1226, 0, 0.4607], ["S", "4i", 0.3757, 0, 0.0454]], "relaxed_in": "r²SCAN+rVV10", "starting_structure": "a calculated one from the Alexandria database"}, "values": {"unscreened_plasma_energy_of_free_electrons_eV": 1.98, "least_unscreened_plasma_energy_over_polarisations_eV": 0.65, "polarisation_of_plasmon_and_onset": "in the direction in which the crystal conducts best", "lowest_plasmon_eV": 7.72, "interband_onset_eV": null, "reflectance_percent": {"450 nm": 27, "550 nm": 43, "633 nm": 43, "650 nm": 42}, "permittivity_at_633_nm": {"ε1": 7.4, "ε2": 15}, "dip_in_reflectance": {"wavelength_nm": 450, "reflectance_percent": 27}, "interband_ε2": {"0.5 eV": 21, "0.75 eV": 23, "1 eV": 8.5, "1.25 eV": 8.5, "1.5 eV": 9.0, "2 eV": 16, "3 eV": 6.0, "5 eV": 9.9}, "colour_CIELAB": {"L*": 71, "a*": -3, "b*": 17, "C*": 17}, "sunlight_absorbed_by_an_opaque_piece_percent": 61, "daylight_through_a_10_nm_film_percent": 37, "width_of_hyperbolic_range_eV": 0.03, "absorption_of_a_small_sphere_in_water_um2_per_um3": {"400 to 700 nm": 15, "700 to 1350 nm": 5.5}, "mean_interband_ε2_from_800_to_2500_nm": 14}, "ground_state": {"method": "r²SCAN+rVV10", "program": "dft", "energy_above_hull_meV_per_atom": 35, "magnetic_order": "ferromagnetic", "kind_of_order_is_decided_in_this_method": false}, "notes_on_the_results": {"notes": ["The free electrons' plasma energy is 1.98 eV (2.7 along b, 2.1 along c and 0.6 perpendicular to the bc plane). The plasmon is given for light polarised in the direction in which the crystal conducts best. That polarisation's ε₁ first rises through zero at 0.54 eV, but with an ε₂ of 24 that is too damped to count as a plasmon. The lowest zero that is sharp, or has little loss, is the plasmon at 7.72 eV.", "Up to 8 eV, the mean ε₂ of the transitions between bands has local peaks of 30 at 0.6 eV, 16 at 2.0 eV and 12 at 4.6 eV. For light polarised in the direction in which the crystal conducts best, the ε₂ of the transitions between bands is already over 1 at 0.3 eV, the lowest energy that is looked at, so no onset is given. A clear window, in which it stays under 1 just above the plasmon, is looked for only where the plasmon lies under 5 eV.", "At 633 nm, by axis, ε is 6.5 + 20i along b, 7.7 + 7.4i perpendicular to the bc plane and 8.2 + 19i along c. Depending on the polarisation, the reflectance runs from 32 to 49%, a contrast of 18 points by the unrounded values.", "Between 0.5 and 5 eV, a small sphere of it in water absorbs with its most prominent peak at 2.53 eV, where its cross-section for each volume is 23 μm² per μm³ and ε is −0.21 + 7.5i for the polarisation that absorbs most. By 5 eV that cross-section has risen further, to 50. The sphere's plasmon needs ε₁ near −3.5 and a small ε₂.", "From 6.17 eV to 6.81 eV, ε₁ is negative for one polarisation and positive for another, and that is the widest of several such stretches. But to count as hyperbolic it has to be larger in size than ε₂ in both, and no such range is 0.05 eV wide. Within that stretch it comes nearest at 6.64 eV, where ε is −1.8 + 3.7i along b and 0.20 + 4.8i nearly perpendicular to the bc plane.", "The remaining notes are on the crystal's structure and ground state.", "The magnetic order is undecided, since the lowest states are too close to rank with confidence."]}, "run_times": {"this_property": ["r²SCAN+rVV10 single point with independent-particle optics (6 atoms, 800 k-points, 69 bands, k·p interpolation between the k-points, spin-polarised): 58 s on 16 vCPUs (AMD EPYC)."]}}